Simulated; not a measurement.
{"formula": "La3Ge5", "space_group": "Cmcm", "property": "relaxed structure and formation energy", "method": {"name": "r²SCAN", "program": "dft", "known_error": "On alloys and other crystals with few anions or none in our tests, it missed measured formation enthalpies by 0.05 eV per atom and volumes by 1.5% on average. Its competing phases and elements may have used any of our builds. Put on one zero, their energies agreed within 0.13 meV per atom in nine of ten, but about one magnetic run in fifty ended in another state."}, "notes": ["A learned potential took the relaxation's first steps, and DFT finished it. No distortion of lower symmetry was looked for, except any that an order of spins or orbitals brings, so the crystal may be unstable against one.", "The hull is built from a list of measured and predicted phases of these elements, in the same method. Most of those were relaxed by a learned potential and then loosely by DFT, which in a few left the potential's cell as it was.", "The states at the Fermi level are averaged over about 0.1 eV.", "A label such as La1 counts that element's sites, in the structure's order.", "The formation energy is relative to double hcp La and diamond Ge."], "values": {"formation_energy_eV_per_atom": -0.805, "energy_above_hull_meV_per_atom": 50, "cohesive_energy_eV_per_atom": 4.7, "band_gap_eV": 0.0, "states_at_fermi_level_per_eV_per_atom": 0.65, "unenhanced_sommerfeld_coefficient_mJ_per_K2_per_mol_of_atoms": 1.52, "density_g_per_cm3": 6.76, "volume_Å3_per_atom": 23.94, "magnetic_order": "none", "dimensions_of_bonding": 3, "is_polar": false, "nearest_neighbours_Å": {"Ge–Ge": 2.66, "La–Ge": 3.04}, "neighbours": {"La1": "9 Ge at 3.04 to 3.47 Å and 4 La at 3.97 Å", "La2": "10 Ge at 3.15 to 3.35 Å and 5 La (2 at 3.97, 1 at 4.04 and 2 at 4.08 Å)", "Ge1": "4 Ge (2 at 2.66 and 2 at 2.79 Å) and 5 La at 3.20 Å", "Ge2": "3 Ge (2 at 2.68 and 1 at 2.79 Å) and 6 La (1 at 3.04, 2 at 3.24 and 3 at 3.30 Å) [1 more Ge at 3.24 Å]", "Ge3": "3 Ge (1 at 2.66 and 2 at 2.68 Å) and 6 La at 3.15 to 3.47 Å"}, "lowest_mixture_of_other_formulas": [{"formula": "La4Ge7", "space_group": "C222_1", "share_of_atoms": 0.917, "formation_energy_eV_per_atom": -0.828, "structure_is_from": "the Materials Project"}, {"formula": "LaGe", "space_group": "Cmcm", "share_of_atoms": 0.083, "formation_energy_eV_per_atom": -0.942, "structure_is_from": "the Materials Project"}], "energy_above_that_mixture_meV_per_atom": 32}, "structure": {"cell": {"a": 9.792, "b": 7.97, "c": 9.816}, "sites": [["La", "4c", 0, 0.1505, 0.25], ["La", "8e", 0.2938, 0, 0], ["Ge", "4c", 0, 0.5516, 0.25], ["Ge", "8f", 0, 0.1903, 0.5582], ["Ge", "8g", 0.1933, 0.7859, 0.25]], "relaxed_in": "r²SCAN", "before_relaxation": {"source": "a calculated one from the Open Quantum Materials Database", "space_group": "Cmcm", "cell": {"a": 9.786, "b": 7.938, "c": 9.861}, "sites": [["La", "4c", 0, 0.1469, 0.25], ["La", "8e", 0.2955, 0, 0], ["Ge", "4c", 0, 0.5443, 0.25], ["Ge", "8f", 0, 0.1858, 0.5577], ["Ge", "8g", 0.1962, 0.7833, 0.25]]}}, "notes_on_the_results": {"notes": ["The crystal lies 50 meV per atom above another structure of this formula, one from the Materials Project in space group Fdd2. That structure has a formation energy of −0.855 eV per atom and 25.1 Å³ per atom, and is listed with 16 atoms in its primitive cell. On its own mesh of k-points, that structure's gap is zero in r²SCAN.", "The relaxed crystal is itself among the listed phases, one built by analogy with a form of La₃Sn₅.", "No lower state came from starting with parallel or opposed spins."]}, "run_times": {"relaxation_and_ground_state": ["The learned potential PET-MAD, first guess at the structure, which DFT may not use (16 atoms): 11 s on 4 vCPUs (AMD EPYC).", "r²SCAN single point, 2 runs (16 atoms): 17 s (96 k-points, light settings) and 50 s (32 k-points, spin-polarised) on 4 vCPUs (Intel Xeon).", "r²SCAN single point, 10 runs: from 12 s to 37 s (both of those: 32 atoms, 48 k-points, spin-polarised, light settings) on 16 vCPUs, summing to 3.7 min.", "r²SCAN relaxation (16 atoms, 108 k-points, 7 steps): 32 s on 16 vCPUs (Intel Xeon).", "r²SCAN single point with band energies (16 atoms, 144 k-points, bands at 147 k-points): 39 s on 16 vCPUs (Intel Xeon).", "Together these used 83 vCPU-minutes."]}}